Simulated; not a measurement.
{"formula": "Ti3AlC", "space_group": "Pm-3m", "property": "dilute substitutional solute", "of": {"solute": "Sn"}, "method": {"name": "r²SCAN supercell, relaxed in a fixed cell and corrected for its strain", "program": "dft", "known_error": "In pure non-magnetic metals, plain r²SCAN missed 22 measured heats of solution by 0.13 eV on average and up to 0.5, 32 changes of volume by 0.6 Å³ and up to 3.8, with transition metals' the worst, and 18 bindings with a vacancy by 0.07 eV and up to 0.2, and all three heats at saturation were 0.3 to 0.7 eV too high; no compound was checked."}, "notes": ["One atom of Sn took the place of one of Al or Ti or C in a supercell of 50 atoms that repeats every 9.3 Å, and the atoms were relaxed in the fixed cell. Each of three unlike sites was calculated.", "Only the kinds of vacancy beside the solute were calculated, and the host's commonest may be another."], "values": {"replaces": "Al", "heat_of_solution_from_its_element_eV": -0.97, "chemical_potential_of_the_replaced_atom_for_that_heat_from_its_element_eV": -0.95, "heat_of_solution_at_saturation_eV": 0.2, "change_of_volume_Å3_per_solute_atom": 3.0, "strongest_binding_with_a_neighbouring_vacancy_eV": 0.3, "that_vacancy_is_of": "Ti"}, "structure": {"cell": {"a": 4.167}, "sites": [["Ti", "3c", 0, 0.5, 0.5], ["Al", "1a", 0, 0, 0], ["C", "1b", 0.5, 0.5, 0.5]], "relaxed_in": "r²SCAN", "starting_structure": "a calculated one from the Materials Project"}, "ground_state": {"method": "r²SCAN", "program": "dft", "energy_above_hull_meV_per_atom": 0, "magnetic_order": "none"}, "notes_on_the_results": {"notes": ["Its heat of solution on Al is −0.97 eV, counted from grey Sn (space group Fd-3m), so dissolving it gives off heat. That is for the growth of the host that favours the solute most, with a chemical potential, counted from the element at 0 K, of −0.95 eV for Al, in equilibrium with solid Ti₃Al from the Materials Project and solid Ti₃C₂ from Alexandria. The heat would be 3.37 eV on Ti and 6.49 eV on C, in the growth that favours each. So those differences needn't be site preferences. The Sn prefers the site of Al to that of Ti by 4.42 eV where the host is grown poorest in Al or C, and the site of Al to that of Ti by 4.10 eV where it is poorest in Ti. At saturation the heat on Al is 0.20 eV, with chemical potentials, counted from the elements at 0 K, of −1.17 eV for Sn and −0.95 eV for Al, in equilibrium with solid Ti₃SnC from Alexandria. That heat depends on how stable solid Ti₃SnC really is, for which only a predicted structure was used. The higher the heat at saturation, the less dissolves. r²SCAN puts grey tin about 0.1 eV too low beside the metal, which raises a heat that is counted from it.", "With the Sn on Al, relaxing moves the nearest atoms: 12 Ti by 0.04 Å outwards. The Sn stays on the site, and as nearest neighbours has 12 Ti at 2.99 Å. By the cell's stress and the host's bulk modulus, each atom of Sn would swell the crystal by 3.0 Å³, or 21% of a mean atom's volume. This state has no moments, and no run started with one on the solute.", "On Ti the Sn would change the volume by +5.0 Å³, and has 2 C at 2.16 Å. On C it would change the volume by +36.1 Å³, and has 6 Ti at 2.36 to 2.46 Å.", "Its binding energy with a vacancy of Ti at 2.95 Å is 0.30 eV, so they attract. There the Sn, which is on Al, hardly moves towards the empty site or away. With other neighbours it is 0.17 eV for Al at 4.17 Å. Each is counted from the solute and the vacancy in cells of their own, with every cell corrected for its strain. A lone vacancy takes 2.88 eV on Ti and 2.90 eV on Al, in the growth for which the heat of solution is given.", "No site between the atoms was calculated. Each cell was relaxed again after the Sn, or a lone vacancy's neighbour, had been pushed 0.3 Å off its place, so that no symmetry could hold it. That lowered the cell's energy by 0.04 eV for the lone Sn on C, and the results above are for that form. A lower form may still have been missed. Zero-point motion and the entropy of vibrations are left out."]}, "run_times": {"this_property": ["Choice of a supercell: 2 s on 16 vCPUs (Intel Xeon).", "r²SCAN single point, 19 runs: from 19 s (5 atoms, 2,400 k-points) to 3.9 min (50 atoms, 240 k-points) on 16 vCPUs (AMD EPYC), summing to 30 min.", "r²SCAN relaxation in a fixed cell, 22 runs (3×3×3 k-mesh): from 21 s (50 atoms, 3 steps) to 66 s (50 atoms, 6 steps) on 16 vCPUs (AMD EPYC), summing to 16 min.", "Together these used 12 vCPU-hours.", "Its runs, timed or not, include those on the perfect crystal, but not any shared ones behind its elements' energies and its competing phases."]}}